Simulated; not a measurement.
{"material": "amorphous SiO₂/largely crystalline HfO₂ with an oxide layer of 50% Dy and 50% Ge", "family": "dipole layers between amorphous silica and largely crystalline hafnia", "design": {"dopant": "Ge", "codopant": "Dy", "share": 50}, "added_cations_1e14_per_cm2": {"Dy": 3.63, "Ge": 3.63}, "method": "Learned potentials made this structure. NEP89 quenched the two films, and PET-MAD relaxed them, and then, with every mass set to 25 u, melted the middle of the stack at 5000 K, held it at 3200 K for 4.5 ps, cooled it to 1400 K in 9 ps and then to 100 K, and relaxed it. r²SCAN in our DFT code at 500 eV (PAW, Γ point, dipole correction) then relaxed it for up to 12 steps, towards 0.12 eV/Å. Atoms tagged 0 stayed where the potentials put them, and those tagged 2 moved as one body. The undoped stacks' and crystalline oxides' values were calculated beforehand in our DFT code, with the same PAW files. A threshold shift is the vacuum step of a blank, which is the same stack with a layer of HfO₂, less this stack's. The learned potential is poor for open 4f shells, so it melted Y in place of Dy, and only the DFT relaxation tells the two apart. There Dy is trivalent, with its 4f electrons held in the core, so their levels are left out of the gap.", "check_against_measurements": "This method missed its check: for six elements, differences between mean shifts were 0.32 V off, where 0.25 was allowed and predicting no change gives 0.44. That supports a large change's direction, and not its size. The other quantities are unchecked. Measured with Dy alone, in other stacks: about −0.25 V from a 1 nm cap, of which an unknown share reached the interface (Van Elshocht et al., Journal of Vacuum Science and Technology B 27, 209, 2009). No measured shift was compared for Ge.", "limits": "There is no silicon channel, gate metal or fixed charge, and the layer was put at the interface by hand. The potentials have no explicit long-range electrostatics. PET-MAD's energies favour large dipoles more than r²SCAN's do, so it probably exaggerates differences between layers. The slab's free faces can set its gap. The melt's height is fixed by an assumed volume for each oxide, which the added thickness mostly repeats.", "note": "This is one small glass. Its step scatters from glass to glass by 0.6 to 1.2 V, depending on the layer, so only the mean of many is a prediction. A state's shares are as our DFT code divides it among the atoms, and another division would give other shares.", "caution": "Some of these results are doubtful; see the notes after them.", "zero_of_the_shifts": "The blank only adds HfO₂ to HfO₂, which should shift nothing, yet its vacuum step lies 0.26 ± 0.05 V from that of the stack with no layer, for an unknown cause. So the zero of these shifts is unsure by about that much, and those from the blank were mostly more negative than the measured ones. This layer's mean shift is negative from the blank and positive from the stack with no layer, so the calculation doesn't show which way it moves a threshold.", "threshold_shift_of_all_cells_V": {"mean": -0.188, "standard_error": 0.068, "cells": 127, "mean_from_the_stack_with_no_layer": 0.074}, "r2SCAN": {"vacuum_step_hafnia_less_silica_eV": -0.847, "slab_gap_eV": 3.486, "highest_filled_state_shares": {"Si": 0.0, "O": 0.96, "Hf": 0.04, "Dy": 0.0, "Ge": 0.0}, "lowest_empty_state_shares": {"Si": 0.04, "O": 0.6, "Hf": 0.11, "Dy": 0.04, "Ge": 0.22}, "threshold_shift_V": -0.68, "largest_force_left_eV_per_angstrom": 0.067, "dopants": {"Dy": {"effective_coordination_number": 5.2, "oxygen_bond_angstrom": 2.267, "share_of_its_oxygens_on_Si": 0.26, "share_of_its_oxygens_on_Hf": 0.74}, "Ge": {"effective_coordination_number": 4.11, "oxygen_bond_angstrom": 1.778, "share_of_its_oxygens_on_Si": 0.2, "share_of_its_oxygens_on_Hf": 0.73}}, "Si_O_Si_bridges": 43, "oxygens_on_one_Si": 10, "O_O_bonds": 0}, "structure_from_the_learned_potentials": {"cell_angstrom": [10.5, 10.5, 29.0], "elements": "Si O O O O O O O O O Si O Si O O Si Si Si O O O O Si O O O O O Si O O Si O O O Si Si O O O O O O O O Si O Si O O Si Si Si O Si Si Si Si O O Si O O Si O O O Si O O Si O O O Hf Hf Hf O O Hf Hf O O O O Hf O O O Hf O O Hf O O O Hf O O Hf Hf Hf O Hf O O O O Hf O Hf O O O Hf Hf O O O O Hf O Hf O Hf O O O O Hf O O O O O O O Hf O O O O Hf Hf O O Dy Dy O O Dy O O O Ge O O O O O O O Ge Dy Ge Ge", "tags": "1011111110001011000010010010010011111100010010001011111110001100110001112112111111112222111212121212212112212222211121222121221212221121112112221111111111111111111111", "positions_angstrom": [[8.652, 5.574, 13.683], [1.604, 3.578, 8.502], [9.094, 1.618, 9.478], [0.192, 3.277, 10.721], [8.613, 5.637, 12.061], [8.033, 9.84, 9.898], [6.778, 10.082, 12.54], [5.406, 4.368, 10.155], [5.473, 9.659, 10.386], [5.848, 6.997, 8.865], [1.526, 3.075, 6.969], [8.261, 9.441, 5.238], [9.463, 2.262, 10.92], [1.726, 1.472, 6.903], [10.192, 7.434, 11.11], [1.141, 6.865, 10.719], [8.939, 3.014, 5.884], [4.393, 4.19, 6.911], [9.164, 0.213, 7.361], [5.529, 4.785, 5.852], [4.684, 1.701, 10.136], [5.599, 0.946, 6.066], [9.341, 0.075, 5.743], [6.461, 2.742, 14.527], [7.541, 5.536, 7.422], [2.897, 3.779, 6.305], [2.88, 3.617, 10.73], [0.413, 10.182, 5.481], [8.28, 0.438, 8.681], [3.85, 8.445, 12.318], [4.138, 5.215, 8.143], [7.196, 8.347, 5.87], [1.057, 5.505, 9.916], [7.444, 7.909, 11.464], [0.459, 10.019, 10.341], [0.319, 10.252, 11.966], [1.659, 9.47, 9.37], [7.124, 5.375, 14.159], [1.435, 9.415, 7.721], [3.192, 10.084, 5.833], [8.231, 4.339, 5.18], [10.122, 1.235, 12.071], [5.116, 2.912, 7.606], [6.744, 0.899, 8.396], [8.43, 6.55, 9.524], [7.1, 5.345, 5.862], [7.702, 2.66, 6.907], [7.386, 6.855, 8.366], [2.896, 10.366, 9.904], [7.171, 6.848, 5.182], [1.463, 3.961, 10.026], [4.908, 5.76, 9.443], [4.464, 3.181, 10.848], [8.211, 2.753, 11.782], [4.456, 0.158, 9.606], [8.679, 6.903, 11.069], [6.926, 9.388, 11.016], [1.708, 10.411, 6.465], [7.702, 8.119, 7.399], [9.097, 1.572, 5.092], [3.614, 6.838, 12.044], [2.013, 6.57, 12.052], [4.488, 10.1, 8.062], [6.295, 1.896, 7.204], [1.872, 7.931, 9.76], [4.83, 3.216, 12.417], [5.653, 8.899, 5.888], [4.717, 10.113, 6.453], [10.487, 3.394, 6.395], [1.838, 10.291, 12.646], [2.868, 9.254, 13.338], [4.054, 6.543, 10.532], [4.68, 5.93, 23.908], [0.993, 5.901, 20.21], [5.32, 7.03, 16.215], [6.119, 9.433, 22.381], [7.524, 2.655, 18.651], [9.688, 0.576, 14.987], [6.878, 0.178, 14.988], [0.584, 0.845, 16.323], [2.422, 7.601, 19.696], [9.826, 9.336, 12.805], [9.538, 4.176, 14.136], [4.624, 1.542, 16.305], [2.239, 5.932, 23.857], [0.869, 2.432, 22.376], [9.931, 9.432, 23.908], [5.004, 0.683, 22.09], [1.37, 4.355, 18.031], [5.418, 4.453, 13.902], [0.845, 9.113, 20.112], [10.253, 7.682, 22.093], [1.525, 7.562, 15.904], [5.005, 7.681, 22.094], [6.278, 8.107, 14.687], [10.255, 4.183, 22.092], [10.088, 8.749, 18.383], [2.239, 2.432, 23.849], [3.516, 7.816, 16.467], [8.785, 4.18, 23.485], [6.122, 2.432, 22.386], [5.283, 4.4, 19.558], [9.931, 5.931, 23.908], [7.274, 7.423, 19.612], [5.504, 9.34, 17.076], [5.004, 4.18, 22.094], [2.28, 0.679, 21.894], [4.663, 5.054, 15.751], [0.87, 5.933, 22.382], [2.239, 9.435, 23.854], [3.532, 4.179, 23.482], [7.49, 2.434, 23.864], [7.532, 4.177, 21.901], [6.302, 5.914, 20.34], [2.2, 4.227, 19.845], [10.09, 5.199, 18.63], [7.532, 0.687, 21.901], [8.073, 9.152, 18.413], [7.531, 7.681, 21.9], [4.68, 9.431, 23.905], [3.533, 0.68, 23.479], [7.838, 2.075, 16.693], [6.119, 5.93, 22.384], [6.373, 4.078, 17.999], [3.534, 7.68, 23.483], [7.489, 9.435, 23.854], [3.178, 9.402, 18.812], [2.282, 4.183, 21.895], [9.358, 6.825, 14.357], [8.784, 7.681, 23.484], [9.933, 2.43, 23.905], [10.253, 0.681, 22.09], [6.208, 2.808, 20.253], [1.177, 2.547, 20.265], [4.68, 2.429, 23.908], [6.299, 1.015, 18.477], [6.328, 6.932, 17.867], [3.607, 10.143, 16.952], [7.49, 5.933, 23.856], [2.412, 1.304, 17.515], [3.586, 5.908, 19.654], [2.282, 7.681, 21.899], [0.869, 9.432, 22.38], [8.785, 0.681, 23.484], [1.232, 7.42, 18.062], [4.085, 10.011, 14.27], [8.865, 8.923, 14.602], [8.506, 2.055, 13.761], [9.544, 5.031, 16.744], [1.481, 5.566, 15.475], [3.056, 3.37, 16.79], [4.431, 5.994, 13.113], [0.962, 2.85, 15.748], [2.029, 8.145, 14.121], [6.331, 1.656, 15.907], [9.176, 6.969, 19.147], [10.47, 0.266, 18.131], [1.878, 9.864, 15.976], [9.12, 3.662, 19.234], [3.704, 3.333, 18.87], [6.074, 9.054, 20.021], [10.18, 8.505, 16.376], [0.146, 4.442, 15.549], [1.765, 0.615, 19.575], [5.809, 9.652, 13.982], [6.436, 9.85, 18.48]]}, "structure_after_r2SCAN": {"cell_angstrom": [10.5, 10.5, 29.0], "elements": "Si O O O O O O O O O Si O Si O O Si Si Si O O O O Si O O O O O Si O O Si O O O Si Si O O O O O O O O Si O Si O O Si Si Si O Si Si Si Si O O Si O O Si O O O Si O O Si O O O Hf Hf Hf O O Hf Hf O O O O Hf O O O Hf O O Hf O O O Hf O O Hf Hf Hf O Hf O O O O Hf O Hf O O O Hf Hf O O O O Hf O Hf O Hf O O O O Hf O O O O O O O Hf O O O O Hf Hf O O Dy Dy O O Dy O O O Ge O O O O O O O Ge Dy Ge Ge", "tags": "1011111110001011000010010010010011111100010010001011111110001100110001112112111111112222111212121212212112212222211121222121221212221121112112221111111111111111111111", "positions_angstrom": [[8.585, 5.628, 13.635], [1.604, 3.578, 8.502], [9.064, 1.634, 9.481], [0.162, 3.297, 10.711], [8.528, 5.639, 12.014], [8.035, 9.842, 9.896], [6.816, 10.114, 12.567], [5.39, 4.365, 10.155], [5.477, 9.706, 10.417], [5.848, 6.997, 8.865], [1.526, 3.075, 6.969], [8.261, 9.441, 5.238], [9.426, 2.288, 10.922], [1.726, 1.472, 6.903], [10.179, 7.42, 11.132], [1.129, 6.87, 10.727], [8.939, 3.014, 5.884], [4.393, 4.19, 6.911], [9.164, 0.213, 7.361], [5.529, 4.785, 5.852], [4.655, 1.717, 10.12], [5.599, 0.946, 6.066], [9.341, 0.075, 5.743], [6.37, 2.741, 14.532], [7.541, 5.536, 7.422], [2.897, 3.779, 6.305], [2.85, 3.626, 10.729], [0.413, 10.182, 5.481], [8.28, 0.438, 8.681], [3.846, 8.489, 12.274], [4.138, 5.215, 8.143], [7.196, 8.347, 5.87], [1.052, 5.516, 9.913], [7.44, 7.941, 11.467], [0.446, 10.046, 10.311], [0.327, 10.308, 11.934], [1.65, 9.476, 9.363], [7.072, 5.38, 14.135], [1.435, 9.415, 7.721], [3.192, 10.084, 5.833], [8.231, 4.339, 5.18], [10.093, 1.262, 12.053], [5.116, 2.912, 7.606], [6.744, 0.899, 8.396], [8.442, 6.585, 9.512], [7.1, 5.345, 5.862], [7.702, 2.66, 6.907], [7.386, 6.855, 8.366], [2.893, 10.36, 9.892], [7.171, 6.848, 5.182], [1.438, 3.969, 10.022], [4.904, 5.761, 9.444], [4.431, 3.189, 10.842], [8.18, 2.783, 11.787], [4.45, 0.168, 9.604], [8.66, 6.925, 11.063], [6.934, 9.426, 11.032], [1.708, 10.411, 6.465], [7.702, 8.119, 7.399], [9.097, 1.572, 5.092], [3.615, 6.874, 12.04], [2.017, 6.59, 12.048], [4.488, 10.1, 8.062], [6.295, 1.896, 7.204], [1.846, 7.941, 9.767], [4.767, 3.221, 12.414], [5.653, 8.899, 5.888], [4.717, 10.113, 6.453], [10.487, 3.394, 6.395], [1.863, 10.388, 12.575], [2.872, 9.332, 13.268], [4.057, 6.55, 10.532], [4.684, 6.028, 23.766], [0.996, 6.012, 20.087], [5.245, 7.066, 16.118], [6.122, 9.531, 22.24], [7.638, 2.831, 18.496], [9.652, 0.635, 14.9], [6.874, 0.234, 15.036], [0.526, 0.942, 16.237], [2.407, 7.69, 19.561], [9.885, 9.349, 12.772], [9.499, 4.253, 14.069], [4.568, 1.632, 16.225], [2.242, 6.03, 23.715], [0.872, 2.53, 22.234], [9.934, 9.53, 23.766], [5.008, 0.781, 21.948], [1.375, 4.492, 17.898], [5.376, 4.447, 13.892], [0.82, 9.202, 19.986], [10.256, 7.78, 21.952], [1.474, 7.623, 15.793], [5.009, 7.779, 21.953], [6.235, 8.159, 14.636], [10.258, 4.281, 21.95], [10.053, 8.85, 18.262], [2.242, 2.53, 23.708], [3.448, 7.838, 16.361], [8.788, 4.278, 23.343], [6.125, 2.53, 22.244], [5.308, 4.444, 19.459], [9.934, 6.029, 23.766], [7.222, 7.543, 19.484], [5.404, 9.407, 16.96], [5.008, 4.278, 21.952], [2.284, 0.777, 21.752], [4.588, 5.055, 15.714], [0.873, 6.031, 22.24], [2.242, 9.533, 23.713], [3.536, 4.277, 23.34], [7.493, 2.532, 23.722], [7.536, 4.275, 21.759], [6.279, 6.014, 20.199], [2.201, 4.328, 19.7], [10.118, 5.395, 18.494], [7.536, 0.785, 21.759], [8.037, 9.25, 18.231], [7.535, 7.779, 21.758], [4.683, 9.529, 23.764], [3.536, 0.778, 23.338], [7.961, 2.332, 16.518], [6.122, 6.028, 22.242], [6.44, 4.223, 17.909], [3.537, 7.778, 23.341], [7.492, 9.533, 23.713], [3.133, 9.505, 18.68], [2.286, 4.281, 21.754], [9.273, 6.904, 14.265], [8.787, 7.779, 23.342], [9.936, 2.528, 23.763], [10.256, 0.779, 21.948], [6.259, 2.809, 20.062], [1.182, 2.653, 20.132], [4.683, 2.527, 23.766], [6.428, 1.13, 17.996], [6.267, 7.051, 17.76], [3.543, 10.276, 16.813], [7.493, 6.031, 23.715], [2.349, 1.407, 17.416], [3.579, 6.017, 19.531], [2.285, 7.779, 21.758], [0.873, 9.53, 22.238], [8.788, 0.779, 23.342], [1.164, 7.481, 17.95], [4.072, 10.088, 14.222], [8.815, 9.008, 14.519], [8.441, 2.161, 13.812], [9.547, 5.198, 16.626], [1.464, 5.641, 15.322], [3.031, 3.46, 16.654], [4.423, 6.046, 13.13], [0.907, 2.939, 15.668], [2.009, 8.241, 14.041], [6.342, 1.709, 16.0], [9.127, 7.106, 19.043], [10.414, 0.368, 18.043], [1.816, 9.963, 15.875], [9.179, 3.849, 19.124], [3.715, 3.446, 18.73], [6.077, 9.248, 19.868], [10.141, 8.595, 16.266], [0.126, 4.534, 15.449], [1.722, 0.7, 19.454], [5.809, 9.738, 14.003], [6.412, 9.944, 18.278]]}, "notes_on_the_results": {"known_limit": "Where our DFT code holds a lanthanide's 4f shell in the core, it uses pslibrary's PAW files with an added f projector. That projector was set by agreement with VASP, so a repeat in VASP isn't wholly independent. "}, "run_times": ["melt and quench of 2 cells with the learned potential PET-MAD, 64 runs (166 atoms): 1,964 to 5,375 s each on 4 vCPUs (AMD EPYC, Intel Xeon).", "r²SCAN relaxation in our DFT code, 128 runs (166 atoms): 105 to 1,311 s each on 16 vCPUs (AMD EPYC, Intel Xeon).", "HSE06 single point in our DFT code, 4 runs (166 atoms): 472 to 553 s each on 16 vCPUs (AMD EPYC)."]}